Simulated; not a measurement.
{"film": "amorphous CaMgSi₂O₆", "guest": "Ta", "charge": "+3", "method": "Plane-wave PAW DFT in our DFT code, at Γ, in fixed periodic cells with one added atom of the guest. Many starts were proposed by a learned potential, and r²SCAN found every structure here, with a cutoff of 330 eV, coarse grids and a held total spin. Energies are single points at those structures, with a free spin and the program's search for lower electronic states, in r²SCAN, r²SCAN+rVV10 and PBEsol at 570 eV, and in HSE06 and DD-PBE0 at 510 eV. (The cutoffs are smooth, and the program's warnings quote their upper ends, 10% higher.) Another method may prefer another site, spin or path than r²SCAN's. DD-PBE0 is PBE0 with 1/ε∞ of exact exchange, here 0.38. A full shell with a wide gap was tested for a magnetic state only in r²SCAN. There is no spin–orbit coupling, and no thermal or zero-point term. A cell's highest filled and lowest empty Kohn–Sham levels are given where they lie at the guest, shifted for its images, which can put them outside the gap.", "cells": "The film is modelled by 6 periodic cells, with no surface, which were chosen from 8 for a low energy, a wide gap and few dangling bonds. First the learned potential PET-MAD-S 1.6 quenched them from the melt at a median rate of about 70 K/ps, with springs to keep hot anions from pairing. r²SCAN, in an earlier build of our DFT code, then aged each by keeping whichever of over 100 local disturbances lowered it, and r²SCAN+rVV10 relaxed it to zero stress. This record uses 2 of them.", "check_against_measurements": "This film and charge haven't been checked. In the method's main check, which it missed, singly charged ions' barriers in SiO₂ and As₂Se₃ were about a quarter too low. Six looser comparisons were from 56% too low to 31% too high, and four disputed or doubtful measurements were missed by factors of 2 to 9.", "known_errors": "Cells' barriers scatter by a median 21% of their mean. A missed chain leaves a barrier too high, and a missed site too low. Searched twice as hard from another seed, 11 barriers under 2.8 eV moved by a mean of 7% (37% at worst). Higher ones are usually too high: 11 moved by a mean of 12% (39% at worst), mostly downwards. The RPA, at r²SCAN's structures, differed from 113 full shells' barriers by a mean of 4%, and VASP's r²SCAN from 14 barriers by 1%. In cells four times as large, 9 barriers at charge +1 moved by a mean of 1.4%, and 3 other saddles weren't found again. Real films have rarer and deeper traps, and other defects, than a few small cells do.", "film_alone": {"atoms_in_a_cell": {"Ca": 11, "Mg": 11, "O": 66, "Si": 22}, "density_g_per_cm3": 2.88, "r²SCAN_permittivity_at_Γ_as_a_median_of_three_cells": {"static": 7.91, "optical": 2.63}, "gap_at_Γ_eV": {"r²SCAN": 4.8, "r²SCAN+rVV10": 4.7, "PBEsol": 4.13, "HSE06": 5.9, "DD-PBE0": 7.95}}, "definitions": "A cell's barrier is the highest top on the lowest chain of hops found that takes the guest from its lowest site to a site at least 10 Å away, and counts from the lowest site. The search, in r²SCAN, pulled the guest from the low sites in many directions, ran elastic bands between some of them, converged the saddles that mattered, and relaxed to both sides of each. The other methods were run only at the first site and r²SCAN's one or two highest tops, so they can miss their own highest. It's that atom's own barrier, with no field and no other defect. The charge is the whole cell's, and the barrier has no correction for its images. The film's strain energy is that of its atoms as they stand, with the guest taken away, over the untouched film. Its lasting change compares the last site with the first, each emptied and relaxed. Two of the film's atoms count as bonded up to 0.33 Å over their covalent radii's sum, unless both are Si, Ge, B or P and they share two or more N, O or C neighbours. A bond is listed as broken or made only if their distance also changes by over 0.5 Å, and a metal's contacts with metals, Si or Ge aren't listed.", "this_charge's_mean_energy_over_the_stablest_at_mid-gap_eV": {"r²SCAN": 0.0, "HSE06": 0.0}, "mean_barrier_eV": {"r²SCAN+rVV10": 7.45, "PBEsol": 6.77, "HSE06": 7.49, "DD-PBE0": 7.78}, "methods_spread_percent_of_r²SCAN's": 14, "methods_agree_on_the_cells'_order": true, "rates": {"about": "log₁₀ of the rate a second of such a move, from each method's mean barrier, with an assumed prefactor of 10¹³ a second, no field, and the film and the charge unchanged. An error of 0.2 eV is 1.5 powers of ten at 400 °C.", "100 °C": {"r²SCAN": -88.0, "r²SCAN+rVV10": -87.6, "PBEsol": -78.4, "HSE06": -88.2, "DD-PBE0": -92.1, "r²SCAN's_slowest_and_fastest_cells": [-100.0, -76.1]}, "400 °C": {"r²SCAN": -43.0, "r²SCAN+rVV10": -42.8, "PBEsol": -37.7, "HSE06": -43.1, "DD-PBE0": -45.2, "r²SCAN's_slowest_and_fastest_cells": [-49.7, -36.4]}}, "by_cell": {"cell 1": {"search": "7 paths that a learned potential proposed, 210 pulls (24 of them drawing together atoms of the film that had lost a bond) and 4 bands met 191 sites and 30 converged saddles, in 13,388 force calls, of which the last 8,173 gained little or nothing.", "barrier_eV": {"r²SCAN+rVV10": 8.34, "PBEsol": 7.75, "DD-PBE0": 8.64}, "r²SCAN": {"lowest_site": {"film's_bonds_changed": {"broken": {"Ca–O": 9, "Mg–O": 5, "Si–O": 1}, "made": {"Ca–O": 7, "Mg–O": 4}}, "neighbours_Å": "O 1.84, O 1.96, O 2.00, O 2.03, O 2.07, O 2.21", "guest's_Bader_charge_e": 3.04, "cell's_moment_μB": 0, "lowest_empty_level": {"over_the_film's_valence_edge_eV": 3.28, "share_on_the_guest": 0.58}, "film's_strain_energy_eV": 15.13, "atoms_within_3.6_Å_of_the_guest_xyz": "O 1.78 -0.35 -0.35; O -0.48 -1.89 0.12; O 0.14 0.14 1.99; O 0.30 2.00 -0.09; O -0.54 -0.13 -1.99; O -2.04 0.50 0.67; Mg -1.51 -0.85 2.84; Si -1.99 -0.84 -2.54; Ca -1.21 2.21 2.18; Ca 1.73 -1.73 -2.29; Si 1.59 -0.33 2.96; Mg 2.84 -1.61 0.86; Ca 0.67 2.05 -2.67; O 1.70 -1.88 2.39; Si -3.41 0.66 -0.25; Si -0.89 -3.37 0.64; O -3.15 -0.17 -1.63; Si 1.38 3.28 -0.12"}, "highest_top": {"distance_from_the_lowest_site_Å": 10.0, "film's_bonds_changed_since_then": {"broken": {"Ca–O": 27, "Mg–O": 12}, "made": {"Ca–O": 23, "Mg–O": 9}}, "neighbours_Å": "O 1.76, O 1.99, O 2.02, O 2.09, O 2.28, O 2.32", "guest's_Bader_charge_e": 2.89, "cell's_moment_μB": 0, "lowest_empty_level": {"over_the_film's_valence_edge_eV": 2.67, "share_on_the_guest": 0.58}, "film's_strain_energy_eV": 20.36, "atoms_within_3.6_Å_of_the_guest_xyz": "O 0.92 -1.22 0.87; O -0.30 -1.25 -1.51; O 1.67 1.13 0.17; O -0.21 1.14 1.75; O -1.75 -0.92 1.13; O -1.64 1.48 -0.68; Si 0.97 2.13 1.27; O 1.41 0.52 -2.70; Si -0.93 2.97 -0.78; O 0.26 3.23 0.29; Ca -2.55 -0.24 -2.17; Mg 2.75 -0.86 -1.81; Ca 3.10 -0.38 1.59; Si 0.12 -2.44 -2.55; Si -1.64 -1.72 2.62; Mg -1.89 1.08 2.80"}, "hops": [{"top_eV": 4.11, "neighbours_at_the_top_Å": "O 1.81, O 1.86, O 1.96, O 2.02, O 2.36, O 2.50", "next_site_eV": 2.64, "neighbours_there_Å": "O 1.79, O 1.86, O 2.02, O 2.04, O 2.10", "guest_moves_Å": 4.5, "film's_largest_move_Å": 3.0, "lesser_sites_passed": 4}, {"top_eV": 4.3, "neighbours_at_the_top_Å": "O 1.76, O 2.02, O 2.04, O 2.11, O 2.14, O 2.49, O 2.56", "next_site_eV": 3.21, "neighbours_there_Å": "O 1.78, O 1.94, O 2.03, O 2.03, O 2.07, O 2.24", "guest_moves_Å": 1.4, "film's_largest_move_Å": 1.3}, {"top_eV": 4.28, "neighbours_at_the_top_Å": "O 1.78, O 1.91, O 2.03, O 2.08, O 2.15, O 2.26", "next_site_eV": 2.24, "neighbours_there_Å": "O 1.88, O 1.92, O 1.93, O 1.93, O 1.99, O 2.54", "guest_moves_Å": 2.3, "film's_largest_move_Å": 1.6, "lesser_sites_passed": 3}, {"top_eV": 6.32, "top_is": "the highest point of a pull or a band, as no saddle converged", "neighbours_at_the_top_Å": "O 1.77, O 1.92, O 1.92, O 2.01, O 2.11", "next_site_eV": 3.73, "neighbours_there_Å": "O 1.77, O 1.93, O 2.01, O 2.05, O 2.08, O 2.23", "guest_moves_Å": 1.7, "film's_largest_move_Å": 1.7, "lesser_sites_passed": 2}, {"top_eV": 7.06, "neighbours_at_the_top_Å": "O 1.76, O 1.86, O 2.04, O 2.10, O 2.33, O 2.58", "next_site_eV": 4.85, "neighbours_there_Å": "O 1.73, O 2.00, O 2.05, O 2.08, O 2.15, O 2.21", "guest_moves_Å": 3.1, "film's_largest_move_Å": 4.2, "lesser_sites_passed": 3}, {"top_is": "the highest point of a pull or a band, as no saddle converged", "neighbours_at_the_top_Å": "O 1.76, O 1.99, O 2.02, O 2.09, O 2.28, O 2.32", "next_site_eV": 6.64, "neighbours_there_Å": "O 1.80, O 1.93, O 1.99, O 1.99, O 2.11, O 2.16", "guest_moves_Å": 2.9, "film's_largest_move_Å": 3.0}], "film's_bonds_changed_at_the_end": {"broken": {"Ca–O": 27, "Mg–O": 14}, "made": {"Ca–O": 24, "Mg–O": 14, "Si–O": 1}}, "lasting_change_in_the_film_eV": 2.88}}, "cell 2": {"search": "4 paths that a learned potential proposed, 686 pulls (274 of them drawing together atoms of the film that had lost a bond) and 17 bands met 548 sites and 33 converged saddles, in 41,964 force calls, of which the last 8,071 gained little or nothing. It had gone on from a lower site that was found after it first ended.", "barrier_eV": {"r²SCAN+rVV10": 6.55, "PBEsol": 5.78, "HSE06": 6.62, "DD-PBE0": 6.91}, "r²SCAN": {"lowest_site": {"film's_bonds_changed": {"broken": {"Ca–O": 17, "Mg–O": 14, "Si–O": 10}, "made": {"Ca–O": 21, "Mg–O": 19, "Si–O": 7, "Si–Si": 1}}, "neighbours_Å": "O 1.88, O 1.89, O 1.93, O 1.96, O 2.02, O 2.23", "cell's_moment_μB": 0, "lowest_empty_level": {"over_the_film's_valence_edge_eV": 2.7, "share_on_the_guest": 0.6}, "film's_strain_energy_eV": 12.99, "atoms_within_3.6_Å_of_the_guest_xyz": "O -1.01 0.66 1.44; O -1.15 -1.07 -1.05; O 0.82 -1.38 1.07; O -0.28 1.33 -1.40; O 1.65 1.09 0.43; O 1.51 -0.84 -1.41; Mg 0.30 0.15 -3.03; Mg 2.87 -1.02 0.40; Si 0.21 -1.99 2.51; Si 2.35 2.24 -0.51; Si -2.59 -1.77 -1.29; Ca 1.67 1.18 2.80; Si -1.36 2.31 -2.21; O -1.33 -2.33 2.31; Si -1.66 1.38 2.83; Si 1.66 -2.20 -2.28; O 2.49 1.64 -2.01"}, "highest_top": {"distance_from_the_lowest_site_Å": 5.3, "film's_bonds_changed_since_then": {"broken": {"Ca–O": 9, "Mg–O": 12, "Si–O": 2}, "made": {"Ca–O": 14, "Mg–O": 11, "Si–O": 4}}, "neighbours_Å": "O 1.81, O 1.86, O 1.98, O 2.03, O 2.06, O 2.57", "guest's_Bader_charge_e": 2.92, "cell's_moment_μB": 0, "lowest_empty_level": {"over_the_film's_valence_edge_eV": 3.58, "share_on_the_guest": 0.3}, "film's_strain_energy_eV": 20.92, "atoms_within_3.6_Å_of_the_guest_xyz": "O -0.94 1.02 1.17; O 1.41 0.95 -0.77; O -1.30 0.70 -1.32; O -0.16 -1.84 -0.84; O 1.25 -0.44 1.58; O -1.84 -1.46 1.03; Si -1.76 -2.23 -0.40; Ca -0.66 -0.12 2.97; Mg -0.46 2.82 1.14; Si 2.60 1.75 0.05; Ca -0.77 -0.60 -3.04; O -2.72 -1.56 -1.52; O 1.42 3.18 0.32; O 2.74 1.54 1.72"}, "hops": [{"top_eV": 6.52, "neighbours_at_the_top_Å": "O 1.86, O 1.88, O 1.93, O 1.97, O 2.15, O 2.47", "next_site_eV": 5.22, "neighbours_there_Å": "O 1.81, O 1.85, O 1.85, O 2.03, O 2.23", "guest_moves_Å": 5.1, "film's_largest_move_Å": 2.5, "lesser_sites_passed": 9}, {"neighbours_at_the_top_Å": "O 1.81, O 1.86, O 1.98, O 2.03, O 2.06, O 2.57", "next_site_eV": 3.83, "neighbours_there_Å": "O 1.78, O 2.02, O 2.03, O 2.09, O 2.11, O 2.35, O 2.44", "guest_moves_Å": 1.5, "film's_largest_move_Å": 2.9, "lesser_sites_passed": 3}, {"top_eV": 5.09, "neighbours_at_the_top_Å": "O 1.88, O 1.95, O 2.02, O 2.10, O 2.14, O 2.20, O 2.51", "next_site_eV": 3.67, "neighbours_there_Å": "O 1.83, O 1.89, O 1.96, O 2.09, O 2.10, O 2.15", "guest_moves_Å": 0.6, "film's_largest_move_Å": 1.8, "lesser_sites_passed": 2}, {"top_eV": 4.93, "neighbours_at_the_top_Å": "O 1.83, O 1.91, O 1.92, O 2.11, O 2.18, O 2.18", "next_site_eV": 1.02, "neighbours_there_Å": "O 1.78, O 1.93, O 1.99, O 2.02, O 2.16, O 2.22", "guest_moves_Å": 0.5, "film's_largest_move_Å": 1.5, "lesser_sites_passed": 3}, {"top_eV": 4.68, "neighbours_at_the_top_Å": "O 1.76, O 1.92, O 1.94, O 2.06, O 2.19, O 2.63", "next_site_eV": 2.22, "neighbours_there_Å": "O 1.85, O 1.92, O 1.92, O 2.02, O 2.13, O 2.27", "guest_moves_Å": 1.5, "film's_largest_move_Å": 2.6, "lesser_sites_passed": 6}, {"top_eV": 5.99, "top_is": "the highest point of a pull or a band, as no saddle converged", "neighbours_at_the_top_Å": "O 1.88, O 1.92, O 2.05, O 2.17, O 2.21, O 2.29, O 2.29", "next_site_eV": 5.14, "neighbours_there_Å": "O 1.88, O 1.94, O 2.00, O 2.08, O 2.08, O 2.17", "guest_moves_Å": 2.5, "film's_largest_move_Å": 2.1}], "film's_bonds_changed_at_the_end": {"broken": {"Ca–O": 20, "Mg–O": 13, "Si–O": 5}, "made": {"Ca–O": 17, "Mg–O": 10, "Si–O": 6}}, "lasting_change_in_the_film_eV": -0.13}}}, "doubts": ["Some of these results are doubtful; see the notes after them."], "notes_on_the_results": {"doubts": ["The highest top in cell 1 is the highest point of a pull or a band, as no saddle converged, so it's rough.", "In cell 1 the guest leaves the film damaged, so a lower way probably exists, which may be a collective one.", "In cell 1 a clearly lower chain goes 9.5 Å, so the barrier depends much on the distance that is asked.", "In cell 2 the guest leaves the film damaged, so a lower way probably exists, which may be a collective one."]}, "run_times": ["further relaxations at one charge, in r²SCAN at the searches' cutoff, in our DFT code, 2 runs (111 atoms): 110 to 135 s each on one H100.", "a stretch of the search for hops, in r²SCAN at the searches' cutoff, in our DFT code, 6 runs (111 atoms): 349 to 2,275 s each on one H100.", "searches for saddles and their ends with a learned potential, and not DFT, 6 runs (111 atoms): 680 to 981 s each on one shared H100.", "saddles from proposed paths, in r²SCAN at the searches' cutoff, in our DFT code, 2 runs (111 atoms): 168 to 212 s each on one H100.", "single points in r²SCAN, with the search for lower states, in our DFT code, 9 runs (110 to 111 atoms): 102 to 918 s each on 8 vCPUs (AMD EPYC 9755).", "single points in r²SCAN, then r²SCAN+rVV10, then PBEsol, with the search for lower states, in our DFT code, 5 runs (111 atoms): 203 to 278 s each on 8 vCPUs (AMD EPYC 9755).", "single points in HSE06, then DD-PBE0, with the search for lower states, in our DFT code, 5 runs (111 atoms): 29 to 34 s each on one H100.", "relaxations of the film with the guest taken out, in r²SCAN at the searches' cutoff, in our DFT code, 3 runs (110 atoms): 301 to 967 s each on 4 vCPUs (AMD EPYC 9755)."]}